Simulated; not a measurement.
{"material": "amorphous SiO₂/largely crystalline HfO₂ with an oxide layer of 75% Ac and 25% Sr", "family": "dipole layers between amorphous silica and largely crystalline hafnia", "design": {"dopant": "Ac", "codopant": "Sr", "share": 25}, "added_cations_1e14_per_cm2": {"Ac": 5.44, "Sr": 1.81}, "method": "Learned potentials made this structure. NEP89 quenched the two films, and PET-MAD relaxed them, and then, with every mass set to 25 u, melted the middle of the stack at 5000 K, held it at 3200 K for 4.5 ps, cooled it to 1400 K in 9 ps and then to 100 K, and relaxed it. r²SCAN at 500 eV (PAW, Γ point, dipole correction) then relaxed it for up to 12 steps, towards 0.12 eV/Å. Atoms tagged 0 stayed where the potentials put them, and those tagged 2 moved as one body. The undoped stacks' and crystalline oxides' values were calculated beforehand in the DFT code, with the same PAW files. A threshold shift is the vacuum step of a blank, which is the same stack with a layer of HfO₂, less this stack's.", "check_against_measurements": "This method missed its check: for six elements, differences between mean shifts were 0.32 V off, where 0.25 was allowed and predicting no change gives 0.44. That supports a large change's direction, and not its size. The other quantities are unchecked. No measured shift was compared for Ac. Measured with Sr alone, in other stacks: the most negative of five caps of unknown dose (Kirsch et al., Applied Physics Letters, 2008), whose shifts were 0.25 to 0.6 V in size (Sivasubramani et al., VLSI Symposium 2007).", "limits": "There is no silicon channel, gate metal or fixed charge, and the layer was put at the interface by hand. The potentials have no explicit long-range electrostatics. PET-MAD's energies favour large dipoles more than r²SCAN's do, so it probably exaggerates differences between layers. The slab's free faces can set its gap. The melt's height is fixed by an assumed volume for each oxide, which the added thickness mostly repeats.", "note": "This is one small glass. Its step scatters from glass to glass by 0.6 to 1.2 V, depending on the layer, so only the mean of many is a prediction. A state's shares are as the DFT code divides it among the atoms, and another division would give other shares.", "zero_of_the_shifts": "The blank only adds HfO₂ to HfO₂, which should shift nothing, yet its vacuum step lies 0.26 ± 0.05 V from that of the stack with no layer, for an unknown cause. So the zero of these shifts is unsure by about that much, and those from the blank were mostly more negative than the measured ones.", "threshold_shift_of_all_cells_V": {"mean": -0.721, "standard_error": 0.079, "cells": 128, "mean_from_the_stack_with_no_layer": -0.456}, "r2SCAN": {"vacuum_step_hafnia_less_silica_eV": -0.759, "slab_gap_eV": 3.404, "highest_filled_state_shares": {"O": 0.81, "Si": 0.0, "Hf": 0.01, "Sr": 0.0, "Ac": 0.18}, "lowest_empty_state_shares": {"O": 0.39, "Si": 0.0, "Hf": 0.61, "Sr": 0.0, "Ac": 0.0}, "threshold_shift_V": -0.257, "largest_force_left_eV_per_angstrom": 0.118, "dopants": {"Ac": {"effective_coordination_number": 5.36, "oxygen_bond_angstrom": 2.502, "share_of_its_oxygens_on_Si": 0.41, "share_of_its_oxygens_on_Hf": 0.45}, "Sr": {"effective_coordination_number": 5.54, "oxygen_bond_angstrom": 2.593, "share_of_its_oxygens_on_Si": 0.5, "share_of_its_oxygens_on_Hf": 0.5}}, "Si_O_Si_bridges": 43, "oxygens_on_one_Si": 9, "O_O_bonds": 0}, "structure_from_the_learned_potentials": {"cell_angstrom": [10.5, 10.5, 30.0], "elements": "O Si O O O Si Si Si Si O O Si O O O O Si O O O O O O Si O Si O O O O O Si O O O O Si O O Si O O Si O Si Si O O O Si Si Si Si O Si Si O Si O O O Si Si O O O O O O O O O O Hf O O O Hf Hf Hf O O O Hf O O O O Hf Hf Hf Hf O Hf Hf O O O O O Hf Hf O O O Hf Hf Hf O O O O O O O Hf O O O O O O O Hf O O Hf Hf Hf O O Hf O O O O Hf O O O O O O Hf Sr O O O Ac Sr O Ac O O Ac O O Ac Ac O O Ac O", "tags": "1001110111111100000110001101011101111010101110000101000111010000011100012222111221212111111121221122212122212222111211122112121221112211221122121111111111111111111", "positions_angstrom": [[4.338, 0.858, 11.715], [4.524, 10.298, 5.966], [1.972, 4.996, 6.512], [3.019, 0.04, 9.667], [4.601, 3.305, 10.699], [6.662, 2.345, 14.341], [3.104, 3.962, 7.083], [4.617, 2.567, 12.175], [5.541, 10.141, 11.445], [0.715, 8.275, 10.634], [9.437, 5.407, 12.718], [1.703, 8.445, 11.911], [6.093, 2.676, 12.798], [7.568, 2.491, 10.059], [4.598, 0.019, 7.604], [3.506, 0.895, 5.303], [0.924, 6.164, 6.978], [7.426, 4.479, 6.36], [9.435, 8.549, 8.676], [2.965, 5.226, 11.264], [6.903, 0.432, 11.508], [1.912, 10.171, 6.908], [0.801, 6.593, 8.547], [9.848, 1.529, 6.311], [1.989, 10.045, 12.076], [8.465, 5.978, 11.584], [3.828, 8.836, 5.742], [9.188, 1.604, 12.086], [4.62, 3.964, 6.415], [7.295, 3.676, 14.974], [6.763, 7.704, 14.558], [10.337, 7.492, 9.527], [3.237, 8.404, 8.261], [7.83, 1.18, 14.291], [7.533, 7.228, 12.145], [3.45, 2.96, 13.17], [2.613, 0.658, 11.089], [7.57, 10.186, 7.56], [9.894, 10.192, 14.107], [2.565, 8.672, 6.786], [3.177, 7.89, 11.399], [9.697, 3.078, 6.717], [9.362, 1.128, 13.682], [5.581, 9.054, 12.616], [6.238, 7.605, 13.07], [2.15, 1.126, 6.186], [9.974, 0.565, 7.624], [9.91, 5.659, 6.594], [6.497, 2.114, 6.947], [3.997, 4.643, 9.998], [7.138, 0.727, 6.376], [8.15, 1.249, 10.898], [8.919, 4.444, 7.065], [8.658, 4.427, 8.684], [4.135, 9.626, 8.889], [7.392, 4.031, 9.596], [5.301, 9.424, 10.002], [4.004, 6.534, 11.466], [6.092, 4.233, 8.562], [1.896, 2.039, 11.134], [2.488, 2.455, 7.082], [8.942, 10.105, 8.442], [6.124, 3.7, 7.018], [1.508, 7.546, 6.304], [8.492, 1.073, 5.531], [7.394, 4.931, 10.922], [8.866, 0.214, 9.916], [9.336, 6.535, 10.338], [3.309, 4.565, 8.548], [6.03, 0.002, 5.43], [0.724, 1.404, 5.454], [4.863, 6.044, 10.164], [3.558, 2.714, 22.879], [5.309, 3.831, 23.16], [0.062, 5.241, 22.678], [5.302, 5.202, 24.629], [3.53, 8.81, 19.065], [6.923, 10.449, 20.446], [6.924, 5.449, 20.656], [7.061, 1.248, 24.27], [7.059, 10.491, 22.688], [8.744, 9.007, 16.649], [1.808, 10.451, 24.642], [5.438, 2.791, 19.26], [7.056, 7.965, 22.871], [5.349, 9.201, 21.04], [8.798, 9.707, 20.9], [8.796, 6.096, 16.707], [1.539, 7.981, 18.828], [3.524, 10.2, 20.556], [0.19, 5.484, 20.518], [1.597, 2.78, 19.231], [3.547, 5.242, 22.678], [8.771, 3.039, 19.174], [8.812, 3.829, 23.163], [8.805, 5.204, 24.63], [1.718, 9.188, 21.05], [5.352, 4.015, 20.991], [8.814, 10.452, 24.64], [5.309, 10.452, 24.643], [5.306, 9.082, 23.17], [3.64, 5.306, 20.396], [3.556, 10.49, 22.686], [0.417, 9.661, 18.706], [0.061, 2.714, 22.881], [3.552, 6.493, 24.264], [1.809, 3.832, 23.167], [0.162, 10.472, 20.521], [0.06, 10.492, 22.682], [0.055, 7.966, 22.874], [5.312, 2.394, 24.689], [1.801, 7.645, 24.693], [8.83, 4.45, 20.948], [4.199, 5.081, 15.576], [4.935, 1.02, 20.015], [3.56, 1.245, 24.27], [7.049, 4.282, 18.964], [10.145, 7.055, 19.317], [5.203, 6.57, 20.912], [1.812, 2.394, 24.697], [5.307, 7.642, 24.692], [4.401, 6.084, 18.632], [7.326, 1.83, 19.88], [7.054, 6.495, 24.259], [7.432, 7.114, 19.75], [7.052, 5.24, 22.674], [5.409, 7.782, 19.2], [8.807, 9.082, 23.166], [0.061, 1.243, 24.27], [1.991, 6.491, 20.208], [4.199, 8.81, 15.775], [8.508, 7.578, 17.96], [7.063, 2.715, 22.876], [8.802, 7.644, 24.691], [6.468, 7.448, 17.436], [1.701, 4.076, 20.995], [1.805, 9.082, 23.167], [3.554, 7.965, 22.88], [5.3, 2.897, 17.354], [3.477, 3.557, 19.233], [1.806, 5.202, 24.64], [8.81, 2.395, 24.697], [2.099, 1.061, 20.12], [0.055, 6.496, 24.264], [9.396, 7.842, 14.405], [10.307, 2.305, 14.299], [6.607, 9.594, 18.719], [10.212, 1.831, 19.924], [6.262, 5.155, 16.598], [10.253, 0.396, 16.657], [8.936, 2.415, 17.353], [10.065, 4.101, 16.057], [1.472, 4.594, 14.729], [1.285, 7.712, 13.263], [6.185, 9.733, 16.085], [1.479, 2.444, 17.272], [4.956, 6.575, 12.795], [1.042, 3.852, 12.559], [2.921, 7.032, 15.201], [0.054, 4.256, 18.893], [5.442, 1.547, 15.041], [3.434, 2.92, 15.686], [1.454, 7.37, 17.019]]}, "structure_after_r2SCAN": {"cell_angstrom": [10.5, 10.5, 30.0], "elements": "O Si O O O Si Si Si Si O O Si O O O O Si O O O O O O Si O Si O O O O O Si O O O O Si O O Si O O Si O Si Si O O O Si Si Si Si O Si Si O Si O O O Si Si O O O O O O O O O O Hf O O O Hf Hf Hf O O O Hf O O O O Hf Hf Hf Hf O Hf Hf O O O O O Hf Hf O O O Hf Hf Hf O O O O O O O Hf O O O O O O O Hf O O Hf Hf Hf O O Hf O O O O Hf O O O O O O Hf Sr O O O Ac Sr O Ac O O Ac O O Ac Ac O O Ac O", "tags": "1001110111111100000110001101011101111010101110000101000111010000011100012222111221212111111121221122212122212222111211122112121221112211221122121111111111111111111", "positions_angstrom": [[4.273, 0.919, 11.666], [4.524, 10.298, 5.966], [1.972, 4.996, 6.512], [3.007, 0.054, 9.62], [4.551, 3.357, 10.662], [6.548, 2.487, 14.283], [3.104, 3.962, 7.083], [4.524, 2.631, 12.138], [5.479, 10.205, 11.444], [0.708, 8.348, 10.563], [9.282, 5.527, 12.8], [1.644, 8.547, 11.869], [6.004, 2.777, 12.727], [7.533, 2.498, 9.987], [4.598, 0.019, 7.604], [3.506, 0.895, 5.303], [0.924, 6.164, 6.978], [7.426, 4.479, 6.36], [9.435, 8.549, 8.676], [2.892, 5.297, 11.226], [6.845, 0.488, 11.488], [1.912, 10.171, 6.908], [0.801, 6.593, 8.547], [9.848, 1.529, 6.311], [1.917, 10.15, 12.013], [8.386, 6.058, 11.596], [3.828, 8.836, 5.742], [9.127, 1.695, 12.012], [4.62, 3.964, 6.415], [7.21, 3.83, 14.857], [6.674, 7.691, 14.505], [10.329, 7.496, 9.531], [3.237, 8.404, 8.261], [7.721, 1.32, 14.222], [7.407, 7.317, 12.022], [3.312, 3.002, 13.078], [2.556, 0.731, 11.003], [7.57, 10.186, 7.56], [9.738, 10.265, 14.005], [2.565, 8.672, 6.786], [3.121, 7.977, 11.368], [9.697, 3.078, 6.717], [9.247, 1.216, 13.604], [5.516, 9.146, 12.642], [6.153, 7.658, 13.017], [2.15, 1.126, 6.186], [9.974, 0.565, 7.624], [9.91, 5.659, 6.594], [6.497, 2.114, 6.947], [3.944, 4.702, 10.006], [7.138, 0.727, 6.376], [8.093, 1.271, 10.853], [8.919, 4.444, 7.065], [8.658, 4.427, 8.684], [4.135, 9.626, 8.889], [7.379, 4.05, 9.591], [5.283, 9.439, 10.012], [3.927, 6.61, 11.426], [6.092, 4.233, 8.562], [1.849, 2.116, 10.958], [2.488, 2.455, 7.082], [8.942, 10.105, 8.442], [6.124, 3.7, 7.018], [1.508, 7.546, 6.304], [8.492, 1.073, 5.531], [7.383, 4.951, 10.91], [8.825, 0.212, 9.909], [9.347, 6.543, 10.369], [3.309, 4.565, 8.548], [6.03, 0.002, 5.43], [0.724, 1.404, 5.454], [4.799, 6.111, 10.128], [3.13, 3.088, 22.731], [4.88, 4.205, 23.012], [-0.366, 5.615, 22.53], [4.874, 5.576, 24.481], [3.096, 9.18, 18.913], [6.486, 10.766, 20.264], [6.525, 5.795, 20.5], [6.633, 1.622, 24.122], [6.631, 10.865, 22.54], [8.425, 9.251, 16.579], [1.379, 10.826, 24.494], [5.051, 3.121, 19.133], [6.628, 8.339, 22.723], [4.922, 9.529, 20.899], [8.371, 10.051, 20.767], [8.523, 6.346, 16.618], [1.138, 8.31, 18.693], [3.107, 10.541, 20.404], [-0.219, 5.796, 20.372], [1.19, 3.096, 19.096], [3.119, 5.616, 22.531], [8.371, 3.353, 19.031], [8.384, 4.204, 23.015], [8.377, 5.578, 24.482], [1.301, 9.53, 20.926], [4.932, 4.369, 20.851], [8.386, 10.826, 24.492], [4.881, 10.827, 24.495], [4.878, 9.457, 23.022], [3.211, 5.643, 20.192], [3.127, 10.864, 22.538], [0.023, 9.988, 18.598], [-0.367, 3.089, 22.733], [3.124, 6.867, 24.116], [1.381, 4.206, 23.019], [-0.259, 10.814, 20.384], [-0.368, 10.866, 22.534], [-0.373, 8.34, 22.726], [4.884, 2.769, 24.542], [1.373, 8.019, 24.546], [8.414, 4.776, 20.822], [3.955, 5.222, 15.398], [4.521, 1.363, 19.903], [3.132, 1.619, 24.122], [6.655, 4.636, 18.82], [9.749, 7.39, 19.234], [4.777, 6.892, 20.688], [1.383, 2.768, 24.549], [4.878, 8.016, 24.544], [3.816, 6.5, 18.428], [6.918, 2.148, 19.723], [6.626, 6.869, 24.111], [7.035, 7.481, 19.67], [6.623, 5.615, 22.526], [4.977, 8.105, 19.004], [8.379, 9.457, 23.018], [-0.367, 1.618, 24.122], [1.563, 6.822, 20.083], [3.93, 8.974, 15.656], [8.163, 7.812, 17.863], [6.635, 3.09, 22.728], [8.374, 8.019, 24.543], [6.143, 7.664, 17.351], [1.298, 4.416, 20.863], [1.376, 9.457, 23.019], [3.126, 8.34, 22.732], [4.973, 3.194, 17.238], [3.074, 3.883, 19.068], [1.377, 5.577, 24.493], [8.382, 2.769, 24.549], [1.68, 1.397, 20.015], [-0.374, 6.871, 24.116], [9.297, 7.959, 14.502], [10.204, 2.368, 14.23], [6.136, 9.928, 18.545], [9.802, 2.175, 19.825], [6.028, 5.41, 16.355], [9.945, 0.66, 16.551], [8.58, 2.67, 17.254], [9.736, 4.293, 15.856], [1.268, 4.701, 14.634], [1.158, 7.821, 13.189], [5.951, 9.886, 15.892], [1.102, 2.662, 17.177], [4.882, 6.636, 12.738], [0.904, 3.9, 12.481], [2.617, 7.166, 15.207], [-0.346, 4.575, 18.752], [5.311, 1.731, 14.982], [3.146, 3.076, 15.614], [0.957, 7.756, 16.872]]}, "run_times": ["melt and quench of 2 cells with the learned potential PET-MAD, 64 runs (163 atoms): 2,123 to 6,211 s each on 4 vCPUs (AMD EPYC, Intel Xeon).", "r²SCAN relaxation, 128 runs (163 atoms): 343 to 2,501 s each on 16 vCPUs (AMD EPYC, Intel Xeon).", "HSE06 single point, 4 runs (163 atoms): 776 to 2,224 s each on 16 vCPUs (AMD EPYC, Intel Xeon)."]}